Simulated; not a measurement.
{"formula": "SrLa2Ir9", "space_group": "R-3m", "property": "optical response and colour of a metal", "method": {"name": "r²SCAN", "program": "dft", "known_error": "In our tests on 21 metals, its reflectance near 633 nm missed the measured one by 4 percentage points in the median, but by 19 to 28 in copper, TiN and AuAl₂, and in an earlier test by 38 in VN."}, "notes": ["The spectrum is that of independent particles, without local fields or spin–orbit coupling. The free electrons' damping isn't calculated, but taken as 0.1 eV. The transitions between bands are smeared by 0.1 eV, and their lifetimes, which would smooth peaks and dips, are left out.", "A reflectance is a flat surface's at normal incidence, and the colour is that of its mirror reflection in daylight. They and ε are means over polarisations. The film is free-standing and has that mean ε, and the sunlight is AM1.5G. The sphere is far smaller than the wavelength, and a value for a range is a mean over photon energy.", "r²SCAN misplaces the f levels of La, so the transitions from or to them are unreliable.", "The lowest plasmon is taken as the first energy at which ε₁ rises through zero with an ε₂ under 2, or under 5 if that zero is sharp."], "values": {"unscreened_plasma_energy_of_free_electrons_eV": 3.03, "least_unscreened_plasma_energy_over_polarisations_eV": 2.88, "polarisation_of_plasmon_and_onset": "none, as they are those of the mean ε", "lowest_plasmon_eV": null, "interband_onset_eV": null, "reflectance_percent": {"450 nm": 59, "550 nm": 61, "633 nm": 64, "650 nm": 65}, "permittivity_at_633_nm": {"ε1": -5.9, "ε2": 32}, "interband_ε2": {"0.5 eV": 95, "0.75 eV": 62, "1 eV": 49, "1.25 eV": 37, "1.5 eV": 39, "2 eV": 31, "3 eV": 17, "5 eV": 9.2}, "plasmonic_quality_−ε1/ε2_at_633_nm": 0.18, "colour_CIELAB": {"L*": 83, "a*": 2, "b*": 2, "C*": 3}, "sunlight_absorbed_by_an_opaque_piece_percent": 37, "daylight_through_a_10_nm_film_percent": 16, "width_of_hyperbolic_range_eV": 0.0, "absorption_of_a_small_sphere_in_water_um2_per_um3": {"400 to 700 nm": 11, "700 to 1350 nm": 3.5}, "mean_interband_ε2_from_800_to_2500_nm": 52}, "structure": {"cell": {"a": 5.402, "c": 26.43}, "sites": [["Sr", "3a", 0, 0, 0], ["La", "6c", 0, 0, 0.1385], ["Ir", "3b", 0, 0, 0.5], ["Ir", "6c", 0, 0, 0.3306], ["Ir", "18h", 0.1633, 0.8367, 0.4131]], "relaxed_in": "r²SCAN", "starting_structure": "a calculated one from the Alexandria database"}, "ground_state": {"method": "r²SCAN", "program": "dft", "energy_above_hull_meV_per_atom": 28, "magnetic_order": "none"}, "notes_on_the_results": {"notes": ["The free electrons' plasma energy is 3.03 eV (3.1 across c and 2.9 along c). The mean ε₁ first rises through zero at 1.14 eV, but with an ε₂ of 39 that is too damped to count as a plasmon. The mean ε has no plasmon up to 24 eV.", "The mean ε₂ of the transitions between bands is already over 1 at 0.3 eV, the lowest energy that is looked at, so no onset is given.", "At 633 nm, depending on the polarisation, it reflects 63% across c and 67% along c, a contrast of 4 points.", "The absorption of a small sphere of it in water has no strong, clear peak between 0.5 and 5 eV, but rises to 58 μm² per μm³ by 5 eV. The sphere's plasmon needs ε₁ near −3.5 and a small ε₂.", "From 0.78 eV to 0.98 eV, ε₁ is negative for one polarisation and positive for another, and that is the widest of several such stretches. But to count as hyperbolic it has to be larger in size than ε₂ in both, and no such range is 0.05 eV wide. Within that stretch it comes nearest at 0.88 eV, where ε is −4.5 + 58i across c and 4.6 + 58i along c."]}, "run_times": {"this_property": ["r²SCAN single point with independent-particle optics (12 atoms, 256 k-points, 233 bands, k·p interpolation between the k-points): 2.8 min on 4 vCPUs (AMD EPYC)."]}}